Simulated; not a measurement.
{"material": "amorphous SiO₂/largely crystalline HfO₂ with an oxide layer of Te", "family": "dipole layers between amorphous silica and largely crystalline hafnia", "design": {"dopant": "Te", "codopant": null, "share": 50}, "added_cations_1e14_per_cm2": {"Te": 7.26}, "method": "Learned potentials made this structure. NEP89 quenched the two films, and PET-MAD relaxed them, and then, with every mass set to 25 u, melted the middle of the stack at 5000 K, held it at 3200 K for 4.5 ps, cooled it to 1400 K in 9 ps and then to 100 K, and relaxed it. r²SCAN at 500 eV (PAW, Γ point, dipole correction) then relaxed it for up to 12 steps, towards 0.12 eV/Å. Atoms tagged 0 stayed where the potentials put them, and those tagged 2 moved as one body. The undoped stacks' and crystalline oxides' values were calculated beforehand in the DFT code, with the same PAW files. A threshold shift is the vacuum step of a blank, which is the same stack with a layer of HfO₂, less this stack's.", "check_against_measurements": "This method missed its check: for six elements, differences between mean shifts were 0.32 V off, where 0.25 was allowed and predicting no change gives 0.44. That supports a large change's direction, and not its size. The other quantities are unchecked. No measured shift was compared for Te.", "limits": "There is no silicon channel, gate metal or fixed charge, and the layer was put at the interface by hand. The potentials have no explicit long-range electrostatics. PET-MAD's energies favour large dipoles more than r²SCAN's do, so it probably exaggerates differences between layers. The slab's free faces can set its gap. The melt's height is fixed by an assumed volume for each oxide, which the added thickness mostly repeats.", "note": "This is one small glass. Its step scatters from glass to glass by 0.6 to 1.2 V, depending on the layer, so only the mean of many is a prediction. A state's shares are as the DFT code divides it among the atoms, and another division would give other shares.", "zero_of_the_shifts": "The blank only adds HfO₂ to HfO₂, which should shift nothing, yet its vacuum step lies 0.26 ± 0.05 V from that of the stack with no layer, for an unknown cause. So the zero of these shifts is unsure by about that much, and those from the blank were mostly more negative than the measured ones.", "threshold_shift_of_all_cells_V": {"mean": -0.907, "standard_error": 0.072, "cells": 128, "mean_from_the_stack_with_no_layer": -0.642}, "r2SCAN": {"vacuum_step_hafnia_less_silica_eV": -0.873, "slab_gap_eV": 3.113, "highest_filled_state_shares": {"O": 0.72, "Si": 0.01, "Hf": 0.01, "Te": 0.26}, "lowest_empty_state_shares": {"O": 0.45, "Si": 0.02, "Hf": 0.02, "Te": 0.51}, "threshold_shift_V": -0.72, "largest_force_left_eV_per_angstrom": 0.096, "dopants": {"Te": {"effective_coordination_number": 3.42, "oxygen_bond_angstrom": 1.937, "share_of_its_oxygens_on_Si": 0.21, "share_of_its_oxygens_on_Hf": 0.54}}, "Si_O_Si_bridges": 45, "oxygens_on_one_Si": 6, "O_O_bonds": 0}, "structure_from_the_learned_potentials": {"cell_angstrom": [10.5, 10.5, 30.0], "elements": "O O O Si O O Si O O Si Si Si O O Si Si O Si O Si O Si Si Si O O Si O Si O O O Si Si O O Si O O Si O O Si O O O O O O O O O O Si O Si Si O O Si O O O O O O O O Si O O O O O O O Hf Hf Hf Hf Hf Hf O Hf O Hf O O O O Hf O Hf O O O Hf O O Hf O O O O O O Hf Hf O O O O Hf Hf O O O O O O O O O O Hf O O O O O Hf Hf Hf Hf O Hf O Hf O O O O O Hf Te O O O O O Te O O O Te Te O Te O Te O Te Te O O O O O", "tags": "100100001000001110111101111100100010100001000010111100110001100001110101211222212111111212221122221122111111212121212111212221212211222212121221111111111111111111111111", "positions_angstrom": [[1.204, 10.061, 12.858], [1.394, 6.51, 7.492], [8.62, 4.161, 5.235], [0.956, 6.922, 10.997], [8.257, 10.079, 8.775], [5.277, 7.773, 5.707], [3.845, 8.242, 6.275], [9.301, 0.424, 6.673], [5.12, 8.364, 10.235], [4.896, 7.31, 8.985], [1.675, 0.043, 8.86], [8.517, 4.153, 8.363], [9.757, 8.275, 7.406], [2.667, 0.768, 7.824], [8.35, 9.93, 10.442], [6.789, 1.998, 11.167], [5.416, 2.032, 12.038], [6.628, 7.547, 6.561], [4.296, 5.977, 9.679], [2.216, 9.676, 11.655], [3.96, 2.248, 9.916], [8.72, 7.245, 12.022], [4.367, 3.67, 6.278], [4.748, 8.35, 11.817], [9.691, 10.393, 11.281], [10.329, 7.102, 12.137], [8.722, 4.377, 11.422], [1.923, 8.198, 11.102], [2.022, 5.938, 6.11], [6.277, 7.185, 8.127], [8.2, 8.346, 10.929], [3.202, 4.806, 6.143], [3.911, 0.792, 6.813], [8.727, 9.536, 7.324], [6.498, 2.516, 9.642], [3.847, 7.892, 7.879], [10.214, 0.267, 12.8], [3.892, 2.138, 5.855], [4.679, 3.568, 7.867], [0.535, 7.675, 8.213], [0.061, 2.708, 6.404], [7.854, 3.033, 11.793], [7.195, 4.681, 5.905], [7.486, 8.92, 6.493], [1.434, 8.998, 8.457], [0.747, 5.16, 5.393], [9.288, 10.343, 14.043], [3.81, 9.864, 6.032], [0.118, 7.003, 9.622], [7.223, 0.43, 11.051], [8.206, 5.024, 15.591], [2.677, 2.113, 12.248], [7.202, 4.192, 7.443], [10.064, 4.243, 6.054], [8.003, 5.794, 11.993], [3.645, 5.68, 11.145], [5.148, 2.332, 8.796], [7.341, 6.294, 5.844], [0.371, 0.977, 8.659], [3.997, 2.626, 11.491], [2.156, 0.146, 10.385], [2.702, 7.331, 5.52], [9.688, 4.899, 7.506], [8.979, 2.593, 8.48], [5.714, 4.137, 5.427], [2.016, 5.698, 11.105], [4.1, 4.252, 11.692], [8.459, 4.724, 9.841], [9.943, 1.676, 7.528], [4.208, 6.844, 12.162], [5.21, 1.019, 7.809], [3.73, 9.54, 12.224], [9.958, 0.932, 24.765], [1.997, 2.094, 14.866], [9.936, 1.893, 20.837], [1.208, 3.326, 22.749], [2.961, 4.743, 23.23], [1.208, 2.08, 24.337], [8.214, 7.325, 24.34], [2.86, 5.715, 19.413], [6.46, 4.744, 23.23], [8.266, 3.02, 20.622], [2.928, 4.425, 21.133], [8.293, 0.163, 15.775], [1.121, 1.682, 19.029], [2.809, 0.457, 19.271], [1.207, 9.695, 19.116], [8.22, 8.574, 22.758], [3.037, 1.929, 20.663], [1.21, 5.853, 22.95], [9.961, 9.989, 23.243], [1.212, 8.575, 22.757], [1.192, 3.025, 20.613], [6.503, 3.544, 17.132], [9.964, 8.621, 24.72], [2.96, 8.623, 24.713], [8.21, 2.078, 24.335], [2.958, 3.376, 24.705], [10.158, 5.669, 17.314], [10.082, 5.765, 19.423], [9.959, 3.374, 24.71], [4.709, 0.605, 22.946], [9.938, 9.72, 21.023], [8.127, 9.696, 19.153], [4.358, 7.324, 18.769], [8.297, 4.419, 19.09], [4.632, 8.458, 20.613], [8.247, 8.365, 20.648], [4.712, 5.857, 22.942], [9.612, 0.237, 17.128], [6.457, 3.374, 24.701], [2.921, 9.732, 21.07], [2.958, 9.991, 23.239], [6.519, 0.484, 19.4], [2.965, 6.18, 24.758], [6.572, 4.549, 20.982], [8.212, 0.601, 22.951], [9.956, 4.446, 21.076], [6.428, 0.632, 17.125], [0.163, 3.954, 15.094], [2.959, 0.935, 24.761], [1.205, 6.97, 19.149], [1.207, 0.603, 22.952], [4.707, 3.331, 22.747], [6.459, 9.992, 23.238], [6.461, 9.696, 21.107], [6.461, 6.181, 24.758], [10.209, 4.292, 11.959], [8.215, 3.326, 22.749], [8.212, 5.854, 22.946], [9.946, 0.459, 19.226], [4.676, 3.159, 20.595], [4.708, 2.081, 24.331], [4.713, 7.327, 24.336], [9.96, 6.179, 24.762], [9.961, 4.74, 23.235], [6.332, 7.191, 20.65], [1.211, 7.326, 24.341], [4.592, 4.602, 19.244], [6.462, 8.623, 24.71], [4.898, 1.937, 18.766], [4.711, 8.579, 22.754], [6.457, 0.934, 24.759], [1.209, 8.337, 20.64], [10.052, 5.674, 15.483], [4.698, 9.933, 19.212], [4.42, 0.543, 15.026], [8.417, 7.738, 13.58], [8.286, 6.898, 19.15], [3.136, 0.944, 17.214], [8.333, 3.363, 16.779], [6.426, 1.973, 20.818], [2.911, 5.837, 17.205], [3.021, 7.179, 20.881], [5.075, 1.956, 16.817], [2.623, 0.317, 15.439], [7.046, 8.942, 15.547], [4.021, 7.291, 16.87], [8.009, 2.094, 15.389], [6.685, 7.637, 14.309], [1.233, 4.434, 19.202], [1.279, 3.146, 13.338], [6.668, 5.721, 19.344], [9.97, 7.2, 20.929], [8.214, 1.742, 18.985], [10.46, 1.864, 12.949], [2.875, 8.7, 16.593], [6.022, 8.63, 12.813]]}, "structure_after_r2SCAN": {"cell_angstrom": [10.5, 10.5, 30.0], "elements": "O O O Si O O Si O O Si Si Si O O Si Si O Si O Si O Si Si Si O O Si O Si O O O Si Si O O Si O O Si O O Si O O O O O O O O O O Si O Si Si O O Si O O O O O O O O Si O O O O O O O Hf Hf Hf Hf Hf Hf O Hf O Hf O O O O Hf O Hf O O O Hf O O Hf O O O O O O Hf Hf O O O O Hf Hf O O O O O O O O O O Hf O O O O O Hf Hf Hf Hf O Hf O Hf O O O O O Hf Te O O O O O Te O O O Te Te O Te O Te O Te Te O O O O O", "tags": "100100001000001110111101111100100010100001000010111100110001100001110101211222212111111212221122221122111111212121212111212221212211222212121221111111111111111111111111", "positions_angstrom": [[1.117, 10.065, 12.78], [1.394, 6.51, 7.492], [8.62, 4.161, 5.235], [0.922, 6.9, 10.979], [8.257, 10.079, 8.775], [5.277, 7.773, 5.707], [3.845, 8.242, 6.275], [9.301, 0.424, 6.673], [5.102, 8.354, 10.242], [4.896, 7.31, 8.985], [1.675, 0.043, 8.86], [8.517, 4.153, 8.363], [9.757, 8.275, 7.406], [2.667, 0.768, 7.824], [8.344, 10.001, 10.426], [6.76, 2.035, 11.176], [5.385, 2.042, 12.041], [6.628, 7.547, 6.561], [4.284, 5.974, 9.657], [2.18, 9.652, 11.636], [3.956, 2.229, 9.9], [8.694, 7.312, 12.01], [4.367, 3.67, 6.278], [4.712, 8.323, 11.823], [9.711, 10.54, 11.144], [10.301, 7.117, 12.121], [8.641, 4.451, 11.404], [1.887, 8.178, 11.076], [2.022, 5.938, 6.11], [6.277, 7.185, 8.127], [8.217, 8.434, 10.935], [3.202, 4.806, 6.143], [3.911, 0.792, 6.813], [8.727, 9.536, 7.324], [6.49, 2.537, 9.642], [3.847, 7.892, 7.879], [10.181, 0.376, 12.683], [3.892, 2.138, 5.855], [4.679, 3.568, 7.867], [0.535, 7.675, 8.213], [0.061, 2.708, 6.404], [7.792, 3.106, 11.795], [7.195, 4.681, 5.905], [7.486, 8.92, 6.493], [1.434, 8.998, 8.457], [0.747, 5.16, 5.393], [9.125, 10.46, 13.815], [3.81, 9.864, 6.032], [0.089, 6.99, 9.603], [7.213, 0.476, 11.059], [8.177, 5.235, 15.01], [2.63, 2.137, 12.199], [7.202, 4.192, 7.443], [10.064, 4.243, 6.054], [7.939, 5.883, 11.939], [3.621, 5.67, 11.114], [5.148, 2.332, 8.796], [7.341, 6.294, 5.844], [0.371, 0.977, 8.659], [3.969, 2.621, 11.472], [2.177, 0.131, 10.372], [2.702, 7.331, 5.52], [9.688, 4.899, 7.506], [8.979, 2.593, 8.48], [5.714, 4.137, 5.427], [1.99, 5.682, 11.067], [4.087, 4.248, 11.652], [8.402, 4.757, 9.816], [9.943, 1.676, 7.528], [4.155, 6.822, 12.153], [5.21, 1.019, 7.809], [3.679, 9.499, 12.236], [9.676, 1.327, 24.336], [2.068, 2.467, 14.765], [9.67, 2.292, 20.438], [0.927, 3.72, 22.32], [2.679, 5.138, 22.801], [0.927, 2.475, 23.908], [7.933, 7.72, 23.911], [2.566, 6.091, 18.975], [6.179, 5.139, 22.801], [7.988, 3.41, 20.208], [2.648, 4.825, 20.694], [8.08, 0.394, 15.482], [0.866, 2.058, 18.642], [2.526, 0.826, 18.92], [0.941, 10.064, 18.711], [7.938, 8.969, 22.329], [2.795, 2.334, 20.25], [0.928, 6.248, 22.521], [9.68, 10.384, 22.814], [0.93, 8.97, 22.328], [0.927, 3.419, 20.197], [6.291, 3.886, 16.516], [9.683, 9.016, 24.29], [2.678, 9.018, 24.284], [7.928, 2.473, 23.906], [2.676, 3.77, 24.276], [9.839, 5.997, 16.898], [9.796, 6.142, 19.005], [9.677, 3.769, 24.281], [4.428, 1.0, 22.517], [9.654, 10.1, 20.604], [7.854, 10.064, 18.729], [4.015, 7.745, 18.289], [7.993, 4.797, 18.665], [4.358, 8.834, 20.193], [7.963, 8.742, 20.221], [4.43, 6.252, 22.513], [9.412, 0.621, 16.776], [6.176, 3.769, 24.272], [2.64, 10.106, 20.66], [2.676, 10.386, 22.81], [6.262, 0.871, 19.009], [2.683, 6.575, 24.329], [6.28, 4.952, 20.527], [7.93, 0.996, 22.522], [9.677, 4.836, 20.644], [6.219, 0.988, 16.727], [0.099, 4.093, 14.91], [2.678, 1.33, 24.332], [0.914, 7.344, 18.712], [0.926, 0.998, 22.523], [4.426, 3.726, 22.318], [6.178, 10.387, 22.81], [6.199, 10.067, 20.686], [6.18, 6.576, 24.328], [10.135, 4.377, 11.908], [7.934, 3.72, 22.32], [7.931, 6.249, 22.517], [9.685, 0.848, 18.854], [4.418, 3.566, 20.162], [4.427, 2.475, 23.902], [4.431, 7.722, 23.908], [9.679, 6.574, 24.334], [9.68, 5.135, 22.806], [6.037, 7.562, 20.173], [0.93, 7.721, 23.912], [4.314, 5.006, 18.794], [6.181, 9.018, 24.281], [4.731, 2.358, 18.331], [4.429, 8.974, 22.325], [6.176, 1.329, 24.33], [0.928, 8.701, 20.22], [10.04, 5.861, 15.093], [4.434, 10.334, 18.833], [4.252, 0.69, 14.793], [8.399, 7.796, 13.566], [8.011, 7.273, 18.723], [2.954, 1.186, 16.907], [8.12, 3.629, 16.269], [6.152, 2.361, 20.434], [2.609, 6.193, 16.724], [2.745, 7.557, 20.441], [4.845, 2.272, 16.391], [2.443, 0.559, 15.169], [6.978, 9.061, 15.457], [3.74, 7.618, 16.414], [7.838, 2.313, 14.942], [6.689, 7.649, 14.334], [0.953, 4.808, 18.766], [1.266, 3.313, 13.22], [6.406, 6.098, 18.866], [9.689, 7.578, 20.51], [7.947, 2.113, 18.606], [10.505, 1.943, 12.942], [2.563, 8.979, 16.038], [5.98, 8.57, 12.823]]}, "run_times": ["melt and quench of 2 cells with the learned potential PET-MAD, 64 runs (168 atoms): 2,813 to 6,024 s each on 4 vCPUs (AMD EPYC, Intel Xeon).", "r²SCAN relaxation, 128 runs (168 atoms): 122 to 810 s each on 16 vCPUs (AMD EPYC, Intel Xeon).", "HSE06 single point, 4 runs (168 atoms): 427 to 714 s each on 16 vCPUs (AMD EPYC, Intel Xeon)."]}